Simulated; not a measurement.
{"formula": "W3MoTe2Se4S2", "space_group": "P3m1", "property": "Bader charges", "method": {"name": "r²SCAN+rVV10, with Bader's analysis of the density", "program": "our DFT code", "known_error": "In our tests on over 100 crystals, our DFT code's and VASP's mean charges of an element differed by 0.01 e in the median, and by about 0.3 e at most, in perchlorates, where our DFT code's match a calculation with all the electrons."}, "notes": ["Sites are numbered by element in the order of the structure's list, and are given only where an element's atoms differ by 0.05 e or more.", "A Bader charge is not an oxidation state: in a salt it's usually smaller, and in an alloy it also counts how the atoms share the space.", "Our own script averages the atoms' charges, and gives any maximum of the density on a bond between two like atoms of a non-metal or metalloid to those atoms.", "Electrons between the atoms, as in an electride, count as an atom's unless the density has a maximum there.", "The values leave out spin–orbit coupling."], "caution": "The crystal's structure or ground state is in some doubt; see the notes after the results.", "structure": {"cell": {"a": 3.322, "c": 26.494}, "sites": [["W", "1a", 0, 0, 0], ["W", "1a", 0, 0, 0.4906], ["W", "1b", "1/3", "2/3", 0.738], ["Mo", "1b", "1/3", "2/3", 0.2521], ["Te", "1b", "1/3", "2/3", 0.0714], ["Te", "1b", "1/3", "2/3", 0.9286], ["Se", "1a", 0, 0, 0.6754], ["Se", "1a", 0, 0, 0.8005], ["Se", "1b", "1/3", "2/3", 0.428], ["Se", "1b", "1/3", "2/3", 0.5531], ["S", "1a", 0, 0, 0.1951], ["S", "1a", 0, 0, 0.3091]], "relaxed_in": "r²SCAN+rVV10", "starting_structure": "a calculated one from the Alexandria database"}, "values": {"mean_charges_e": {"W": 1.0, "Mo": 1.36, "Te": -0.3, "Se": -0.59, "S": -0.7}, "charges_of_unlike_sites_e": {"W1": 0.65, "W2": 1.18, "W3": 1.18}, "mean_basin_volumes_Å3": {"W": 14.8, "Mo": 13.2, "Te": 27.2, "Se": 24.1, "S": 22.4}}, "ground_state": {"method": "r²SCAN+rVV10", "program": "our DFT code", "energy_above_hull_meV_per_atom": 80, "magnetic_order": "none"}, "notes_on_the_results": {"notes": ["The remaining notes are on the crystal's structure and ground state.", "Another structure of this formula, one from the Materials Project in space group P3m1 too but with its atoms arranged differently, lies 15 meV per atom below the crystal.", "The ground state's bands, in r²SCAN+rVV10, touch or overlap only slightly, and that functional can close a real gap.", "Spin–orbit coupling takes the ground state's density of states at the Fermi level from 0.06 to 0.08 per eV per atom."]}, "run_times": {"this_property": ["Our DFT code, r²SCAN+rVV10 single point with Bader charges (12 atoms, 441 k-points): 28 s on 16 vCPUs (AMD EPYC)."]}}